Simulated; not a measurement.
{"formula": "BeSiN2", "space_group": "Pna2_1", "property": "point defect", "of": {"defect": "P on Si's site"}, "method": {"name": "DD-RSH-CAM supercell at one k-point, with the atoms held where r²SCAN left them after a search in PBEsol, and corrected for its size", "program": "VASP 6.6.1, with our DFT code for the band gap and the permittivities, and pydefect 0.10.1 for the correction", "known_error": "Seventeen donors' levels were 0.19 eV from measured ones on average, but the six deeper than 0.1 eV were 0.4 off and the worst 1.7."}, "notes": ["Charges from +1 to −3 were calculated, in a supercell of 128 atoms whose images lie 11.0 Å apart. There, at one mean-value k-point, away from Γ, VASP relaxed 17 defect structures with PBEsol, and then, with r²SCAN, the best at each charge that the defect held. A relaxation stops, often at its first step in the second functional, once it is predicted to gain under 4 meV more in the first or 8 meV in the second, and that gain is counted. One that runs out of steps may have up to 50 meV left. The size correction (after Kumagai and Oba) uses a static permittivity of 8.0 to 9.1 by axis.", "Only the nearest neighbours are listed, so longer bonds may be left out.", "The remaining notes are on the crystal's structure and ground state.", "The gap in r²SCAN is typically 20 to 30% too narrow, by our tests."], "values": {"host_band_gap_eV": 7.51, "stable_charges": [1, -1, -3], "transition_levels": [{"charges": "+1/-1", "above_valence_band_eV": 5.97, "below_conduction_band_eV": 1.54}, {"charges": "-1/-3", "above_valence_band_eV": 6.84, "below_conduction_band_eV": 0.67}]}, "structure": {"cell": {"a": 4.971, "b": 5.741, "c": 4.673}, "sites": [["Be", "4a", 0.083, 0.1253, 0], ["Si", "4a", 0.0851, 0.6251, -0.0003], ["N", "4a", 0.0847, 0.1281, 0.3795], ["N", "4a", 0.0791, 0.6221, 0.374]], "relaxed_in": "r²SCAN", "starting_structure": "a measured one from the Crystallography Open Database"}, "ground_state": {"method": "r²SCAN", "program": "our DFT code", "energy_above_hull_meV_per_atom": 0, "magnetic_order": "none"}, "notes_on_the_results": {"notes": ["VASP then ran DD-RSH-CAM on six of the defect's structures and on the perfect cell, with the atoms held. Those are the states that were stable in r²SCAN or might become so, and the hybrid hasn't tested any other charge. The valence-band top is the perfect cell's highest level, moved by r²SCAN's step from its k-point to the true top, and the gap of 7.5 eV is DD-RSH-CAM's by our DFT code. DD-RSH-CAM's share of exact exchange falls from 100% at short range to 23% at long range, which is the inverse of the crystal's electronic permittivity, and is half way between at 0.3 Å.", "As the Fermi level rises through the gap, the defect's charge goes from +1 to −1, then −3. (+1/−1) lies 5.97 eV above the valence-band top and 1.54 eV below the conduction-band bottom. It takes more than one electron at once (negative U), and there the charge 0 lies 0.81 eV higher. (−1/−3) lies 6.84 eV above the valence-band top and 0.67 eV below the conduction-band bottom. It takes more than one electron at once (negative U), and there the charge −2 lies 0.28 eV higher.", "Counting from the valence-band top, the study from r²SCAN's energies, in HSE06's gap of 6.5 eV, has (+1/−1) at 5.43 eV; (−1/−3) at 6.25 eV. That puts (+1/−1) 1.07 eV and (−1/−3) 0.26 eV below HSE06's conduction-band bottom.", "At a charge of +1, it has 4 N at 1.66 Å, where Si had 4 N at 1.74 Å. At a charge of −1, it has 3 N at 1.71 to 1.75 Å, where Si had 4 N at 1.74 Å, and one N atom has moved 0.9 Å away from the defect's site. At a charge of −3, it has 2 N at 1.79 Å, where Si had 4 N at 1.74 Å, and lies 0.5 Å off the site, and one N atom has moved 0.8 Å away from the defect's site."]}, "run_times": {"this_property": ["Our DFT code, r²SCAN DFPT permittivity and Born charges with their ground state (16 atoms, 72 k-points, further k-points of its own for the field's response): 8 s on 16 vCPUs (AMD EPYC).", "Our DFT code, RPA@r²SCAN dielectric matrix at one q-point with its ground state (16 atoms, 4 k-points, 1,197 empty bands, 150 eV screening cutoff): 17 s on 16 vCPUs (AMD EPYC).", "Our DFT code, DD-RSH-CAM single point (16 atoms, 54 k-points): 20 s on 16 vCPUs (AMD EPYC).", "Our DFT code, DD-RSH-CAM's screened stand-in single point with band energies (16 atoms, 54 k-points, bands at 3 k-points): 33 s on 16 vCPUs (AMD EPYC).", "Our DFT code, r²SCAN single point (16 atoms, 72 k-points): 4 s on 4 vCPUs (AMD EPYC).", "Our DFT code, HSE06 single point with band energies (16 atoms, 54 k-points, bands at 3 k-points): 18 s on 16 vCPUs (AMD EPYC).", "Our DFT code, r²SCAN single point with band energies (16 atoms, 180 k-points, bands at 4 k-points): 16 s on 4 vCPUs (AMD EPYC).", "Our DFT code, r²SCAN DFPT Γ-point phonons, permittivity and Born charges with their ground state (16 atoms, 72 k-points, further k-points of its own for the field's response): 11 s on 16 vCPUs (AMD EPYC).", "pydefect, finite-size charge corrections, 28 runs: 2 to 3 s each on 4 vCPUs (Intel Xeon), summing to 65 s.", "Its runs, timed or not, include those on the perfect crystal, and the semilocal search for the defect's structures."]}}